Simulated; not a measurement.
{"formula": "La2Ir", "space_group": "Pnma", "property": "orbital make-up of the electronic states", "method": {"name": "r²SCAN, with Löwdin's projections of the states", "program": "our DFT code", "known_error": "In our tests on 61 crystals, our DFT code and VASP agreed within 0.05 eV on a centre and 1 point on a share nine times in ten, but another choice of orbitals often changes a share by 10 to 60% of itself, and typically moves a centre by 0.1 eV, or by 0.3 for an early metal's d and 0.7 for a metal's p."}, "notes": ["Our DFT code projects the states on free atoms' orbitals, made orthogonal by Löwdin's method, and our own script averages over energy, so counts and shares are approximate.", "A shell's centre is the mean energy of the middle 80% of its filled states, over all its element's atoms, and its marks are the means around their 10% and 90% points. Its count includes its share of the bonds, so a formally empty shell has one too.", "Energies are from the Fermi level, and states are counted down to −12 eV, or −17 for La 5d. A shell may have gaps between its marks, so its centre is a mean and needn't be a level. Weight in a distant band can pull a mark far out, and the centre too.", "Densities of states are of both spins, and are converged to about 5%, except beside narrow peaks and in dips. Those at the Fermi level are averaged over about 0.1 eV, so beside a steep edge they take in its tail.", "The rest of the states lies in shells that aren't named, such as most elements' outer s, or in no orbital, as between the atoms. Most metals' empty p shells aren't projected on, so their neighbours' counts and shares take in part of that weight.", "The d shell of La is wide enough to take in part of the neighbours' states, so its weight in the filled states and at the Fermi level can be too high.", "The f shell of La is empty in the free atom, so its count is mixed in from other states, and its weight in the filled states and at the Fermi level depends much on the projection.", "These states are calculated without spin–orbit coupling, which would split Ir 5d."], "structure": {"cell": {"a": 13.671, "b": 4.297, "c": 6.9}, "sites": [["La", "4c", 0.0106, 0.25, 0.2321], ["La", "4c", 0.2418, 0.25, 0.9211], ["Ir", "4c", 0.3704, 0.25, 0.587]], "relaxed_in": "r²SCAN", "starting_structure": "a calculated one from the Alexandria database"}, "values": {"filled_shells": {"La 5d": {"electrons_per_atom": 2.0, "centre_eV": -2.19, "lower_mark_eV": -3.7, "upper_mark_eV": -0.3}, "La 4f": {"electrons_per_atom": 0.2, "centre_eV": -2.43, "lower_mark_eV": -3.4, "upper_mark_eV": -0.4}, "Ir 5d": {"electrons_per_atom": 8.0, "centre_eV": -2.89, "lower_mark_eV": -3.5, "upper_mark_eV": -2.4}}, "states_at_the_fermi_level_per_eV_per_atom": 0.72, "mean_states_per_eV_per_atom_in_ranges_from_the_fermi_level": {"−1.5 to 0 eV": 0.61, "−0.3 to 0 eV": 0.66, "0 to 0.3 eV": 1.08, "0 to 1.5 eV": 1.46}, "shares_at_the_fermi_level_percent": {"La 5d": 68, "La 4f": 7, "Ir 5d": 5, "the rest": 21}, "states_at_the_fermi_level_per_eV_per_atom_of_its_element": {"La 5d": 0.74, "La 4f": 0.071, "Ir 5d": 0.11}}, "ground_state": {"method": "r²SCAN", "program": "our DFT code", "energy_above_hull_meV_per_atom": 0, "magnetic_order": "none"}, "notes_on_the_results": {"notes": ["Within 1.5 eV of the Fermi level the density of states, per eV and atom and averaged over about 0.1 eV, is highest (1.86) at +1.05 eV. Within 1.5 eV of the Fermi level it is lowest (0.45) at −0.50 eV."]}, "run_times": {"this_property": ["Our DFT code, r²SCAN single point with density of states (12 atoms, 120 k-points, 750-point k-mesh for the density of states): 54 s on 16 vCPUs (AMD EPYC)."]}}